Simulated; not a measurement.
{"formula": "Zr2ZnGa", "space_group": "P2_1/m", "property": "Bader charges", "method": {"name": "r²SCAN, with Bader's analysis of the density", "program": "our DFT code", "known_error": "In our tests on over 100 crystals, our DFT code's and VASP's mean charges of an element differed by 0.01 e in the median, and by about 0.3 e at most, in perchlorates, where our DFT code's match a calculation with all the electrons."}, "notes": ["A Bader charge is not an oxidation state: in a salt it's usually smaller, and in an alloy it also counts how the atoms share the space.", "Our own script averages the atoms' charges, and gives any maximum of the density on a bond between two like atoms of a non-metal or metalloid to those atoms.", "Electrons between the atoms, as in an electride, count as an atom's unless the density has a maximum there."], "values": {"mean_charges_e": {"Zr": 1.2, "Zn": -1.06, "Ga": -1.35}, "mean_basin_volumes_Å3": {"Zr": 17.2, "Zn": 19.5, "Ga": 22.1}}, "structure": {"cell": {"a": 5.619, "b": 4.075, "c": 6.981, "beta": 108.17}, "sites": [["Zr", "2e", 0.1824, 0.25, 0.4175], ["Zr", "2e", 0.1904, 0.25, 0.9255], ["Zn", "2e", 0.644, 0.25, 0.7835], ["Ga", "2e", 0.6457, 0.25, 0.2886]], "relaxed_in": "r²SCAN", "starting_structure": "a calculated one from the Alexandria database"}, "ground_state": {"method": "r²SCAN", "program": "our DFT code", "energy_above_hull_meV_per_atom": 45, "magnetic_order": "none"}, "run_times": {"this_property": ["Our DFT code, r²SCAN single point with Bader charges (8 atoms, 600 k-points): 16 s on 16 vCPUs (AMD EPYC)."]}}